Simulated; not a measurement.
{"formula": "Cu6Zn3As4S12", "space_group": "R3", "property": "point defect", "of": {"defect": "S vacancy", "site": ["S", "9b", 0.1921, 0.1317, 0.7541]}, "method": {"name": "r²SCAN supercell at one k-point, searched from several starting structures in PBEsol, corrected for its size, and set against HSE06's band edges", "program": "VASP 6.6.1, with our DFT code for the band edges and the permittivity, and pydefect 0.10.1 for the correction", "known_error": "Seven anion vacancies' levels were 0.6 eV from measured ones on average; formation energies were 0.5 eV off for Schottky and Frenkel pairs, nearly all in halides, and a like calculation of neutral oxygen vacancies was 0.8 eV off."}, "notes": ["The remaining notes are on the crystal's structure and ground state.", "r²SCAN puts Cu's and Ag's filled d levels too high, so such a compound's gap is typically 0.6 to 1.1 eV too narrow, and can close."], "caution": "Some of these results are doubtful; see the notes after them.", "structure": {"cell": {"a": 13.43, "c": 9.141}, "sites": [["Cu", "9b", 0.037, 0.592, 0], ["Cu", "9b", 0.0526, 0.1674, 0.6776], ["Zn", "9b", 0.1067, 0.3584, 0.9963], ["As", "3a", 0, 0, 0.3121], ["As", "9b", 0.1629, 0.1168, 0.9969], ["S", "9b", 0.0311, 0.5977, 0.7501], ["S", "9b", 0.0453, 0.1694, 0.4274], ["S", "9b", 0.1052, 0.3551, 0.7393], ["S", "9b", 0.1921, 0.1317, 0.7541]], "relaxed_in": "r²SCAN", "starting_structure": "a calculated one from the Materials Cloud three-dimensional crystals database, as copied in the data set Massive Atomic Diversity"}, "values": {"host_band_gap_eV": 1.64, "stable_charges": null, "transition_levels": null, "formation_energy_with_fermi_level_at_valence_band_top_eV": {"0": 1.91}, "formation_energy_with_fermi_level_in_mid_gap_eV": 1.91, "growth_for_these_energies": {"favours_the_defect": "most", "chemical_potentials_from_elements_at_0_K_eV": {"S": -0.34}, "in_equilibrium_with": ["the phases into which the crystal would decompose, in its place", "elemental As", "solid As₄S₄ from the Materials Project"]}}, "ground_state": {"method": "r²SCAN", "program": "our DFT code", "energy_above_hull_meV_per_atom": 32, "magnetic_order": "none"}, "notes_on_the_results": {"notes": ["Charges from +2 to 0 were calculated, in a supercell of 50 atoms whose images lie 9.9 Å apart. There, at one mean-value k-point, away from Γ, VASP relaxed nine defect structures with PBEsol, and then, with r²SCAN, the best at each charge that the defect held. A relaxation stops, often at its first step in the second functional, once it is predicted to gain under 4 meV more in the first or 8 meV in the second, and that gain is counted. One that runs out of steps may have up to 50 meV left. The size correction (after Kumagai and Oba) uses a static permittivity of 12.1 to 12.3 by axis. Of three sites it is on the one that is lowest at a charge of +2, by 0.18 and 0.41 eV in PBEsol. Its other charges were started only there, and on another site its levels may differ. Of the four sites that S has, only three were calculated.", "Aligned by the mean electrostatic potential, HSE06's valence-band top lies 0.55 eV below r²SCAN's, and its conduction-band bottom 0.16 eV above r²SCAN's, whose gap is 0.93 eV with the supercell's settings. Unless it is said below, a deep level stays put while those edges move, so its depth changes by that edge's shift.", "The defect came out neutral at every Fermi level, but that isn't settled, and it may well have a level in the gap. It isn't known whether the defect can turn positive.", "At a charge of 0, its nearest As (at first 2.25 Å away) moves about 0.4 Å outwards, and its 3 nearest Cu (at first 2.27 Å away) move by 0.4 to 0.6 Å outwards.", "At a charge of +2 it or the atoms near it can rearrange, but the best such structure that was found seems to miss being stable by 0.42 eV (which isn't settled) where it comes nearest: its nearest As (at first 2.25 Å away) moves about 0.05 Å inwards, and its 3 nearest Cu (at first 2.27 Å away) move about 0.55 Å outwards.", "These energies put the crystal 32 meV per atom above its competing phases of other formulas, so it is taken as level with them, which narrows the chemical potentials' range or fixes them.", "No run was made at a negative charge, since the search stops where PBEsol shows no level of the defect's own for more electrons, so such a state isn't ruled out.", "This method gives each carrier all of its band edge's move from r²SCAN to HSE06, or none of it, though a carrier may really take a part. Carriers in a wide orbital are given all of it, which raises the calculated state by 1.1 eV at a charge of +2 and 0.6 eV at +1, and may be too much. So the energy at a charge of +2 or +1 turns on that, and isn't settled. That leaves the list of stable charges unsettled.", "A separate search, for the crystal's doping limits, found this defect lower, with a formation energy at the valence-band top of 4.33 eV at a charge of −2, though perhaps on another site. So a stable charge or a level may be missing or wrong here. The charge +1 would be stable if its energy weren't taken to move with the valence-band top from r²SCAN to HSE06. In our runs HSE06 gave about two thirds of such defects a positive charge, so any level near that band may be wrong, and +1 may be stable.", "These numbers aren't settled, and are only for information. The only charge that came out stable is 0. With the Fermi level at the valence-band top, the formation energy came out at 2.34 eV at a charge of +2 and 1.96 eV at +1."]}, "run_times": {"this_property": ["Our DFT code, r²SCAN single point (25 atoms, 3×3×3 k-mesh): 21 s on 4 vCPUs (AMD EPYC).", "Our DFT code, HSE06 single point with band energies (25 atoms, 28 k-points, bands at 2 k-points): 4.5 min on 16 vCPUs (AMD EPYC).", "Our DFT code, r²SCAN single point with band energies (25 atoms, 54 k-points, bands at 4 k-points): 17 s on 16 vCPUs (AMD EPYC).", "Our DFT code, r²SCAN DFPT Γ-point phonons, permittivity and Born charges with their ground state (25 atoms, 4×4×4 k-mesh, further k-points of its own for the field's response): 6.5 min on 16 vCPUs (AMD EPYC).", "pydefect, finite-size charge corrections, 8 runs: 2 to 3 s each on 4 vCPUs, summing to 18 s.", "Its runs, timed or not, include those on the perfect crystal, and any on an element, but not those behind its hull of competing phases."]}}